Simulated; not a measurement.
{"material": "amorphous Mg₂P₂O₇ on Si", "family": "amorphous insulators on silicon, germanium and other cubic channels", "design": {"channel": "Si", "host": "P", "guest": "Mg", "share": 0.5, "nitrogen": 0}, "what": "one cell of amorphous Mg₂P₂O₇", "formula": "Mg22O77P22", "method": "Quenched from the melt with the learned potential PET-MAD, which also gave the vibrations, and relaxed with its cell in r²SCAN (our DFT code). The gap with vibrations is from one snapshot, so its difference from the gap at rest is noisy. A gap is at Γ. It passes over one filled level for every 20 anions, and up to as many empty ones that are spread over fewer than ten atoms. The optical permittivity is from r²SCAN in VASP.", "check_against_measurements": {"summary": "This method failed its check, against internal photoemission from one group on 12 channels and photoemission from seven groups on silicon. Between channels, a change in the insulator's conduction edge over the channel's valence edge was 0.68 eV off (root mean square), where 0.5 was allowed and predicting no change gives 0.70. A change of insulator was 0.69 eV off for electrons, against 0.64, and 0.87 for holes, against 0.92. Without silica, both were about twice as far off as predicting no change. Against internal photoemission, the conduction edges of insulators other than silica lay 0.5 eV too low on silicon, on average, and 0.5 eV too high on germanium. Barriers for holes were 0.7 eV too high on average, and Al₂O₃'s and HfO₂'s on silicon 0.9 to 2.3 eV too high. Nine of the alloy channels weren't compared, SiGe among them. The channel's gap, which the barrier for electrons subtracts, is unchecked, as are the density, the permittivity and the bonds.", "properties": {}}, "caveats": ["By our own rule, a cell is partly crystallised if its cations' strongest Bragg peak is over half a perfect crystal's. Glassy ones have 0.15 to 0.4 of it, and some lie between.", "The hybrid's gaps of these glasses can miss those of real films by about 2 eV either way. Silica's is 9.9 eV against a measured 8.9 (Afanas'ev and Stesmans, 2000)."], "quench_ps": 15.0, "partly_crystallised": false, "density_g_cm3": 2.384, "optical_permittivity_zz": 2.207, "gap_ev": {"r2scan": 5.381, "hse06": 6.494, "dielectric_dependent_pbe0": 9.333, "dielectric_dependent_pbe0_with_vibrations": 9.098}, "cations": {"Mg": {"anions_around": 4.455, "median_bond_angstrom": 1.992}, "P": {"anions_around": 4.0, "median_bond_angstrom": 1.534}}, "largest_force_left_ev_angstrom": 0.024, "structure_from_learned_potential": {"lattice_angstrom": [[11.987, 0.0, 0.0], [0.0, 11.987, 0.0], [0.0, 0.0, 11.987]], "sites_fractional": [["O", 0.9948, 0.474, 0.7759], ["O", 0.3791, 0.3884, 0.0623], ["O", 0.6553, 0.0879, 0.1207], ["O", 0.3011, 0.891, 0.7588], ["O", 0.589, 0.419, 0.5811], ["O", 0.6954, 0.7522, 0.908], ["O", 0.0326, 0.0969, 0.5906], ["P", 0.1766, 0.706, 0.2051], ["O", 0.3314, 0.0, 0.5816], ["O", 0.9157, 0.8094, 0.2392], ["O", 0.4136, 0.8283, 0.4058], ["O", 0.8653, 0.772, 0.0209], ["O", 0.5728, 0.9636, 0.3635], ["O", 0.5194, 0.6322, 0.0783], ["Mg", 0.638, 0.9423, 0.2], ["O", 0.3426, 0.4731, 0.6412], ["P", 0.3776, 0.7575, 0.5118], ["Mg", 0.7227, 0.986, 0.453], ["O", 0.0914, 0.613, 0.2252], ["P", 0.9658, 0.5686, 0.8563], ["O", 0.1705, 0.4052, 0.0594], ["P", 0.2721, 0.3502, 0.1154], ["P", 0.3336, 0.4839, 0.7708], ["Mg", 0.1445, 0.9513, 0.2826], ["P", 0.9195, 0.1841, 0.8917], ["O", 0.844, 0.5911, 0.8648], ["Mg", 0.1094, 0.3918, 0.8983], ["O", 0.4384, 0.4074, 0.3718], ["O", 0.0339, 0.2355, 0.3471], ["Mg", 0.2109, 0.374, 0.6082], ["Mg", 0.5704, 0.3565, 0.2791], ["Mg", 0.9104, 0.35, 0.7037], ["O", 0.1303, 0.7645, 0.0927], ["O", 0.059, 0.2986, 0.6523], ["P", 0.8959, 0.7748, 0.5156], ["O", 0.2581, 0.2263, 0.1255], ["Mg", 0.693, 0.1877, 0.8546], ["O", 0.7293, 0.6241, 0.0746], ["O", 0.621, 0.4816, 0.9717], ["O", 0.2107, 0.9544, 0.1324], ["P", 0.7685, 0.2532, 0.4453], ["O", 0.806, 0.8612, 0.5164], ["Mg", 0.8127, 0.1284, 0.1209], ["O", 0.975, 0.4106, 0.2412], ["O", 0.1592, 0.0133, 0.4262], ["Mg", 0.4945, 0.3698, 0.9544], ["O", 0.6051, 0.6436, 0.7596], ["O", 0.914, 0.7342, 0.645], ["O", 0.8636, 0.235, 0.2209], ["P", 0.6149, 0.551, 0.0813], ["Mg", 0.6993, 0.5334, 0.8307], ["O", 0.15, 0.1335, 0.7572], ["Mg", 0.9347, 0.9142, 0.9711], ["Mg", 0.4198, 0.7529, 0.1106], ["O", 0.3717, 0.0171, 0.3256], ["O", 0.3052, 0.8211, 0.9972], ["O", 0.967, 0.0644, 0.8924], ["O", 0.5744, 0.2237, 0.9801], ["P", 0.1948, 0.8699, 0.0405], ["O", 0.4314, 0.6472, 0.4999], ["O", 0.4838, 0.9872, 0.7296], ["Mg", 0.453, 0.4882, 0.5244], ["P", 0.5999, 0.7535, 0.8178], ["O", 0.2708, 0.402, 0.2415], ["O", 0.8795, 0.6707, 0.4472], ["O", 0.3116, 0.6045, 0.8055], ["O", 0.6399, 0.8453, 0.7309], ["P", 0.9818, 0.7875, 0.7433], ["Mg", 0.0114, 0.0951, 0.4274], ["O", 0.6731, 0.8244, 0.1001], ["O", 0.7779, 0.9625, 0.2881], ["O", 0.6217, 0.4771, 0.1821], ["O", 0.0245, 0.5385, 0.9656], ["O", 0.4748, 0.8698, 0.2135], ["P", 0.3814, 0.9301, 0.6711], ["O", 0.8608, 0.2144, 0.7806], ["O", 0.6664, 0.035, 0.8121], ["Mg", 0.3357, 0.7551, 0.8462], ["O", 0.2287, 0.4099, 0.791], ["P", 0.8918, 0.9322, 0.2359], ["O", 0.8171, 0.1838, 0.9718], ["O", 0.1536, 0.7882, 0.2999], ["P", 0.9414, 0.302, 0.2938], ["O", 0.326, 0.2312, 0.3527], ["O", 0.0807, 0.8562, 0.7005], ["O", 0.1153, 0.9058, 0.9481], ["P", 0.4577, 0.9235, 0.328], ["O", 0.2552, 0.7695, 0.5281], ["P", 0.7448, 0.7491, 0.032], ["O", 0.0099, 0.8215, 0.478], ["O", 0.8875, 0.981, 0.1149], ["Mg", 0.1438, 0.8942, 0.5383], ["O", 0.2961, 0.6762, 0.1878], ["P", 0.6176, 0.9761, 0.7148], ["O", 0.5178, 0.2337, 0.1855], ["O", 0.8608, 0.3366, 0.4016], ["O", 0.9844, 0.9981, 0.295], ["O", 0.0277, 0.6805, 0.8087], ["O", 0.7532, 0.4285, 0.7175], ["O", 0.4525, 0.0746, 0.079], ["O", 0.246, 0.4056, 0.4486], ["O", 0.6462, 0.0082, 0.5991], ["Mg", 0.0474, 0.491, 0.1258], ["Mg", 0.3658, 0.1396, 0.2074], ["P", 0.6684, 0.355, 0.6529], ["Mg", 0.998, 0.7125, 0.3377], ["O", 0.005, 0.2714, 0.923], ["Mg", 0.2839, 0.1065, 0.4609], ["O", 0.6196, 0.2706, 0.7321], ["O", 0.9114, 0.8579, 0.8172], ["P", 0.5493, 0.1547, 0.0874], ["O", 0.7607, 0.2922, 0.5731], ["O", 0.4376, 0.4358, 0.8234], ["O", 0.8124, 0.1346, 0.447], ["P", 0.3183, 0.3592, 0.3581], ["Mg", 0.0955, 0.9938, 0.808], ["O", 0.6602, 0.2731, 0.387], ["O", 0.4381, 0.8219, 0.6139], ["P", 0.1128, 0.1795, 0.645], ["O", 0.4925, 0.7864, 0.8712], ["O", 0.2186, 0.2079, 0.5748]]}, "structure_after_r2scan": {"lattice_angstrom": [[12.061, 0.092, 0.062], [0.092, 11.842, 0.174], [0.062, 0.174, 11.943]], "sites_fractional": [["O", 0.9991, 0.4783, 0.7849], ["O", 0.3805, 0.3883, 0.0476], ["O", 0.6563, 0.0853, 0.1216], ["O", 0.3004, 0.904, 0.7483], ["O", 0.5917, 0.4184, 0.5737], ["O", 0.692, 0.7545, 0.9099], ["O", 0.026, 0.1074, 0.593], ["P", 0.1784, 0.7006, 0.2125], ["O", 0.3565, 0.0189, 0.5725], ["O", 0.9133, 0.8003, 0.244], ["O", 0.4018, 0.8309, 0.4069], ["O", 0.8629, 0.769, 0.0204], ["O", 0.5665, 0.9597, 0.3628], ["O", 0.52, 0.628, 0.0752], ["Mg", 0.6369, 0.9367, 0.2016], ["O", 0.3382, 0.4763, 0.6315], ["P", 0.3829, 0.7589, 0.5188], ["Mg", 0.7171, 0.9781, 0.4515], ["O", 0.0962, 0.605, 0.2341], ["P", 0.9608, 0.57, 0.8649], ["O", 0.1735, 0.4141, 0.0569], ["P", 0.2761, 0.355, 0.1081], ["P", 0.3307, 0.4915, 0.7615], ["Mg", 0.144, 0.9486, 0.2859], ["P", 0.9247, 0.189, 0.8972], ["O", 0.8385, 0.5877, 0.8647], ["Mg", 0.112, 0.3946, 0.8993], ["O", 0.4395, 0.407, 0.3707], ["O", 0.0294, 0.2284, 0.3485], ["Mg", 0.2106, 0.3794, 0.5983], ["Mg", 0.5711, 0.3495, 0.2798], ["Mg", 0.9178, 0.3632, 0.7037], ["O", 0.132, 0.7581, 0.0973], ["O", 0.0612, 0.3101, 0.6478], ["P", 0.8925, 0.7652, 0.5214], ["O", 0.258, 0.2304, 0.1229], ["Mg", 0.7008, 0.193, 0.8595], ["O", 0.7285, 0.6183, 0.0738], ["O", 0.623, 0.4799, 0.9655], ["O", 0.206, 0.9499, 0.1316], ["P", 0.7648, 0.2411, 0.4499], ["O", 0.7978, 0.8476, 0.5151], ["Mg", 0.8122, 0.127, 0.1275], ["O", 0.9682, 0.4118, 0.2493], ["O", 0.1566, 0.0043, 0.4337], ["Mg", 0.4974, 0.371, 0.9391], ["O", 0.6114, 0.6468, 0.7568], ["O", 0.911, 0.732, 0.6538], ["O", 0.859, 0.2358, 0.2256], ["P", 0.6157, 0.5452, 0.0766], ["Mg", 0.701, 0.5266, 0.8203], ["O", 0.1495, 0.1398, 0.7537], ["Mg", 0.9339, 0.9137, 0.9723], ["Mg", 0.4194, 0.7489, 0.1112], ["O", 0.3666, 0.0173, 0.3181], ["O", 0.3036, 0.8181, 0.9958], ["O", 0.9694, 0.0665, 0.8934], ["O", 0.5789, 0.2255, 0.9788], ["P", 0.1928, 0.8655, 0.0409], ["O", 0.4451, 0.6517, 0.506], ["O", 0.4874, 0.9909, 0.7342], ["Mg", 0.456, 0.4892, 0.5201], ["P", 0.6013, 0.755, 0.8167], ["O", 0.2816, 0.4089, 0.2319], ["O", 0.8846, 0.6559, 0.4606], ["O", 0.3067, 0.6145, 0.7894], ["O", 0.6444, 0.8512, 0.7322], ["P", 0.9763, 0.7906, 0.7483], ["Mg", 0.0045, 0.0863, 0.4329], ["O", 0.6727, 0.82, 0.1029], ["O", 0.776, 0.9576, 0.2888], ["O", 0.6232, 0.4669, 0.1771], ["O", 0.0137, 0.5392, 0.9765], ["O", 0.4733, 0.8653, 0.2139], ["P", 0.3889, 0.9419, 0.6662], ["O", 0.8671, 0.2282, 0.7869], ["O", 0.6702, 0.0445, 0.8067], ["Mg", 0.3343, 0.7621, 0.84], ["O", 0.2301, 0.4156, 0.7899], ["P", 0.8911, 0.9254, 0.2395], ["O", 0.8219, 0.1861, 0.9773], ["O", 0.1512, 0.7826, 0.3059], ["P", 0.9361, 0.299, 0.2993], ["O", 0.3255, 0.2337, 0.3484], ["O", 0.0764, 0.8558, 0.7021], ["O", 0.1134, 0.9012, 0.9475], ["P", 0.4528, 0.9221, 0.3255], ["O", 0.2614, 0.7624, 0.5427], ["P", 0.7432, 0.7458, 0.0321], ["O", 0.0038, 0.8158, 0.4818], ["O", 0.89, 0.9775, 0.1178], ["Mg", 0.14, 0.8765, 0.5405], ["O", 0.2985, 0.6738, 0.1962], ["P", 0.6198, 0.9828, 0.7142], ["O", 0.5172, 0.2318, 0.1842], ["O", 0.8561, 0.3283, 0.4101], ["O", 0.9819, 0.989, 0.3001], ["O", 0.0212, 0.6852, 0.8208], ["O", 0.7652, 0.4394, 0.6916], ["O", 0.4552, 0.0753, 0.0762], ["O", 0.2431, 0.4126, 0.4372], ["O", 0.6444, 0.0145, 0.5958], ["Mg", 0.047, 0.4891, 0.1319], ["Mg", 0.3669, 0.1423, 0.2028], ["P", 0.674, 0.3606, 0.649], ["Mg", 0.9974, 0.7016, 0.3436], ["O", 0.0113, 0.2715, 0.9314], ["Mg", 0.2783, 0.1066, 0.4556], ["O", 0.6276, 0.2985, 0.7515], ["O", 0.9052, 0.8657, 0.8167], ["P", 0.5512, 0.1543, 0.0863], ["O", 0.7476, 0.2716, 0.5783], ["O", 0.4377, 0.4472, 0.8121], ["O", 0.8131, 0.1223, 0.4506], ["P", 0.3199, 0.3631, 0.352], ["Mg", 0.0968, 0.9972, 0.8064], ["O", 0.6594, 0.2607, 0.3876], ["O", 0.4439, 0.8292, 0.6133], ["P", 0.1103, 0.1866, 0.6409], ["O", 0.4911, 0.7861, 0.8656], ["O", 0.2135, 0.2111, 0.5658]]}, "run_times": ["r²SCAN and HSE06 on the channel's crystal in our DFT code (8 atoms): 26 s on 16 vCPUs (Intel Xeon).", "melt, quench and vibrations of the glass with PET-MAD, 6 runs (121 atoms): 3,923 to 8,839 s each on 4 vCPUs (AMD EPYC).", "r²SCAN relaxation of the glass in our DFT code, 6 runs (121 atoms): 111 to 966 s each on 16 vCPUs (AMD EPYC, Intel Xeon).", "levels of the glass in our DFT code, once with HSE06 and twice with dielectric-dependent PBE0, 6 runs (121 atoms): 343 to 695 s each on 16 vCPUs (AMD EPYC, Intel Xeon).", "melt and quench of the insulator on the channel with PET-MAD, 10 runs (236 atoms): 563 to 3,127 s each on 16 vCPUs (AMD EPYC, Intel Xeon).", "r²SCAN relaxation of the stack in our DFT code, 10 runs (236 atoms): 130 to 416 s each on 16 vCPUs (AMD EPYC, Intel Xeon)."]}